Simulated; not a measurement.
{"material": "amorphous As₂₈Ge₁₈Se₅₄", "family": "selector and phase-change alloys", "design": {"base": "Se", "second": "As", "second_percent": 28, "third": "Ge", "third_percent": 18, "fourth": null, "fourth_percent": 0}, "nominal_atomic_percent": {"As": 28.0, "Ge": 18.0, "Se": 54.0}, "method": "One cell of this glass, which learned potentials quenched from the melt and DFT then relaxed. One cell's values scatter about the glass's. The melts were cooled under a load, which was chosen to bring six trial glasses near their measured densities. So fast a quench leaves more disorder than a real glass has, and the composition may really crystallise or unmix. VASP then calculated the cells in r²SCAN+rVV10 at one k-point, without spin. A cell counts as relaxed if no force is over 0.15 eV/Å. A learned potential proposes how the ions follow a strain or a field, and directions in which it slides are pinned. That can leave one cell's modulus a fifth too high. The moduli are Voigt's averages, an upper bound. Neighbours are counted within 0.4 Å of the sum of their covalent radii but not across four-membered rings, and their means are over the atoms. The mean bond length averages each kind of bond's median. The formation energy is from the elements' crystals and molecules, whose runs had their own cutoff and k-meshes, with no correction. The electrons' responses are plain r²SCAN's. The spectrum is of independent electrons on a finer mesh, with the empty bands raised by HSE06's shift. Tauc's line is fitted where α is 100,000 to 400,000 per cm. The index is at 1550 nm, from that spectrum alone. The index leaves out the defects' absorption, below the Tauc gap or under 0.25 eV in r²SCAN. A nearly gapless cell's index can be a fifth from the others'.", "check_against_measurements": {"summary": "Against measurements on chalcogenide films and glasses, this method's mean error, and its root-mean-square error in a change, were: density 3% low and 4% (32 cases, and 1 with no value); Young's modulus 14% low and 20% (32 cases); index 7% high and 11% (18 cases); dielectric constant κ 4% high and 24% (8 cases, and 2 with no value); Tauc gap 22% low and 29% (27 cases). Over amorphous materials of all sorts, they were 1% high and 2% for 50 bond lengths, and 1% high and 13% for 53 coordination numbers. Between like materials the Tauc gap did no better than predicting no change. There were too few cases to judge dielectric constant κ. No formation energy or thermal conductivity was compared.", "properties": {"density": {"bar": "met", "least_change_taken_as_resolved": "10%"}, "Young's modulus": {"bar": "missed, with an error in a change of 20%, against a bar of 13% and 44% for predicting no change", "least_change_taken_as_resolved": "22%"}, "refractive index": {"bar": "missed, with an error in a change of 11%, against a bar of 3.5% and 22% for predicting no change", "least_change_taken_as_resolved": "13%"}, "mean bond length": {"bar": "missed, with an error in a change of 2.7% among films, against a bar of 2% and 22% for predicting no change", "least_change_taken_as_resolved": "4%"}, "mean coordination number": {"bar": "missed, with an error in a change of 13% (15% among films), against a bar of 10% and 69% for predicting no change", "least_change_taken_as_resolved": "17%"}}, "failed": {"Tauc gap, between like materials": "an error in a change of 29%, against a bar of 9% and 24% for predicting no change"}}, "atoms_in_the_cell": {"As": 28, "Ge": 18, "Se": 54}, "density_g_per_cm3": 4.337, "youngs_modulus_gpa": 14.101, "mean_coordination": 2.62, "mean_bond_length_angstrom": 2.421, "formation_energy_ev_per_atom": -0.101, "refractive_index": 2.759, "tauc_gap_ev": 1.662, "bulk_modulus_gpa": 13.419, "shear_modulus_gpa": 5.322, "hse06_gap_between_levels_at_gamma_ev": 1.523, "failures": ["It gave no response to a field. The electrons didn't reach self-consistency."], "structure_from_the_learned_potential": {"cubic_cell_side_angstrom": 14.172, "positions_angstrom": {"As": [[0.39, 14.127, 6.858], [9.601, 5.756, 11.003], [2.651, 4.594, 1.326], [3.927, 11.171, 7.67], [3.411, 8.76, 11.546], [10.278, 11.166, 9.583], [1.695, 11.467, 12.939], [2.705, 5.648, 4.309], [11.847, 9.021, 1.452], [8.751, 13.969, 9.431], [3.85, 13.439, 2.757], [0.848, 5.61, 2.663], [7.039, 8.59, 9.036], [3.913, 1.786, 3.211], [10.065, 11.285, 6.99], [12.54, 8.955, 7.077], [13.096, 8.418, 4.753], [0.611, 12.308, 1.633], [1.205, 2.515, 4.898], [6.857, 12.711, 8.391], [1.939, 10.514, 10.643], [0.018, 9.627, 13.07], [7.172, 5.565, 11.475], [2.504, 7.882, 5.424], [5.339, 6.56, 2.533], [13.527, 3.554, 14.135], [12.727, 5.262, 6.906], [10.143, 6.181, 13.349]], "Ge": [[2.032, 11.276, 4.809], [12.676, 13.556, 8.356], [8.751, 4.846, 2.705], [4.393, 2.849, 12.232], [3.902, 4.968, 9.365], [6.665, 13.324, 0.851], [12.397, 12.789, 1.021], [14.118, 1.221, 13.637], [6.687, 2.808, 9.755], [6.871, 2.346, 4.123], [0.23, 1.964, 10.039], [4.755, 8.825, 8.044], [9.772, 1.107, 2.37], [5.142, 11.84, 12.546], [8.101, 7.611, 1.273], [10.406, 7.888, 7.808], [9.012, 12.755, 12.624], [12.665, 4.4, 11.99]], "Se": [[2.794, 9.392, 3.554], [9.082, 8.361, 13.427], [7.81, 11.895, 6.396], [10.521, 5.525, 7.825], [1.099, 0.536, 1.43], [12.171, 1.256, 9.717], [8.222, 8.39, 6.947], [6.137, 12.8, 3.066], [11.693, 14.056, 2.939], [10.422, 3.374, 1.911], [13.304, 1.724, 5.821], [10.502, 3.556, 11.405], [7.157, 5.369, 0.897], [7.224, 10.828, 9.923], [1.441, 0.921, 11.796], [4.975, 1.825, 5.402], [4.0, 5.237, 11.74], [0.085, 4.335, 10.18], [1.737, 4.508, 6.182], [0.074, 9.267, 1.298], [4.855, 7.645, 5.986], [9.659, 7.005, 2.988], [1.715, 1.317, 8.299], [4.814, 14.042, 13.81], [6.208, 8.771, 2.099], [6.597, 5.165, 9.113], [1.495, 4.34, 13.409], [8.318, 1.921, 8.323], [7.622, 4.5, 4.73], [14.079, 3.451, 3.116], [7.303, 14.052, 11.375], [12.249, 14.0, 13.178], [13.817, 7.167, 7.926], [10.457, 8.803, 10.034], [3.637, 6.811, 0.938], [1.434, 7.752, 12.441], [12.389, 6.117, 4.673], [7.165, 3.211, 12.097], [8.657, 0.83, 4.416], [10.981, 11.001, 0.396], [1.635, 10.655, 7.077], [4.554, 1.921, 9.828], [3.555, 10.458, 14.035], [14.156, 12.142, 3.984], [10.807, 13.567, 6.88], [3.573, 13.047, 5.1], [3.146, 7.567, 9.26], [5.911, 2.329, 1.948], [7.338, 11.302, 13.914], [12.419, 6.694, 12.644], [8.575, 0.57, 0.312], [3.468, 12.149, 9.798], [12.721, 11.534, 9.541], [11.371, 9.732, 3.719]]}}, "structure_relaxed_by_dft": {"cubic_cell_side_angstrom": 14.32, "positions_angstrom": {"As": [[0.243, 14.201, 6.942], [9.545, 5.709, 11.184], [2.509, 4.49, 1.424], [4.12, 11.201, 7.573], [3.582, 8.928, 12.119], [10.58, 11.202, 9.729], [1.609, 11.615, 12.836], [2.952, 5.243, 4.601], [12.024, 9.246, 1.449], [8.787, 14.073, 9.684], [3.816, 13.986, 3.203], [1.076, 5.778, 3.027], [7.328, 8.64, 9.099], [3.994, 2.128, 3.71], [10.247, 11.336, 7.172], [12.927, 8.891, 7.109], [13.066, 8.291, 4.715], [0.592, 12.622, 1.685], [0.948, 2.367, 4.761], [6.983, 12.662, 8.636], [2.169, 10.384, 10.69], [0.011, 9.722, 13.157], [7.093, 5.513, 11.644], [2.962, 7.551, 5.551], [4.947, 6.987, 2.527], [13.479, 3.619, 14.246], [12.756, 5.205, 6.648], [10.242, 6.336, 13.426]], "Ge": [[2.323, 11.535, 4.551], [12.725, 13.696, 8.473], [8.841, 5.052, 2.52], [4.152, 2.751, 12.083], [4.014, 5.223, 9.098], [6.57, 13.588, 1.105], [12.528, 13.034, 1.075], [14.207, 1.333, 13.794], [6.648, 2.772, 9.811], [7.069, 2.606, 4.257], [0.137, 1.929, 10.162], [5.061, 8.894, 8.019], [9.892, 1.281, 2.42], [5.296, 12.187, 12.708], [7.936, 7.65, 0.909], [10.827, 7.848, 8.043], [9.042, 13.207, 13.066], [12.693, 4.415, 12.054]], "Se": [[3.121, 8.395, 3.29], [9.087, 8.493, 13.332], [7.955, 11.887, 6.624], [11.006, 5.485, 8.272], [1.034, 0.75, 1.452], [12.236, 1.165, 9.949], [8.707, 8.507, 7.1], [6.104, 13.206, 3.353], [11.741, 14.251, 2.996], [10.601, 3.535, 1.957], [13.303, 1.673, 5.948], [10.492, 3.53, 11.691], [7.307, 5.336, 0.673], [7.533, 10.79, 10.147], [1.407, 1.023, 11.964], [5.327, 2.108, 5.748], [3.75, 5.092, 11.494], [14.227, 4.301, 10.213], [1.895, 3.99, 6.339], [0.112, 9.578, 1.264], [5.327, 7.558, 6.058], [9.455, 7.335, 2.727], [1.599, 1.141, 8.453], [4.74, 14.221, 14.142], [5.999, 8.886, 1.434], [6.723, 5.136, 9.207], [1.276, 4.548, 13.667], [8.367, 1.819, 8.497], [7.848, 4.795, 4.643], [13.979, 3.874, 3.399], [7.284, 14.216, 11.609], [12.34, 14.23, 13.357], [14.246, 6.946, 7.454], [10.859, 8.87, 10.224], [3.908, 6.24, 0.497], [1.474, 7.871, 12.595], [11.607, 6.368, 4.854], [7.047, 3.143, 12.154], [8.816, 1.025, 4.486], [11.135, 11.209, 0.389], [1.91, 10.628, 6.896], [4.571, 1.78, 9.722], [3.461, 10.617, 14.041], [0.06, 12.548, 4.011], [10.754, 13.713, 7.132], [3.394, 13.594, 5.481], [3.502, 7.708, 9.356], [5.849, 2.598, 2.212], [7.37, 11.632, 14.264], [12.487, 6.753, 12.535], [8.412, 0.807, 0.501], [3.698, 12.03, 9.82], [13.008, 11.571, 9.421], [11.617, 9.936, 3.727]]}}, "run_times": ["melt and quench on a learned NEP in LAMMPS, and an anneal on PET-MAD-S 1.6, 6 runs (100 atoms): 688 to 1,019 s each on 4 vCPUs (AMD EPYC, Intel Xeon).", "r²SCAN+rVV10 relaxation in VASP, 6 runs (100 atoms): 370 to 2,076 s each on 16 vCPUs (AMD EPYC, Intel Xeon).", "r²SCAN response to a field in VASP, 3 runs (100 atoms): 1,728 to 2,047 s each on 16 vCPUs (AMD EPYC).", "r²SCAN+rVV10 force constants in VASP, 3 runs (100 atoms): 396 to 624 s each on 16 vCPUs (AMD EPYC, Intel Xeon).", "r²SCAN+rVV10 elastic constants in VASP, 6 runs (100 atoms): 707 to 1,153 s each on 16 vCPUs (AMD EPYC, Intel Xeon).", "HSE06 levels in VASP, 4 runs (100 atoms): 138 to 233 s each on 16 vCPUs (AMD EPYC, Intel Xeon).", "r²SCAN optical spectrum in VASP, 4 runs (100 atoms): 378 to 617 s each on 16 vCPUs (AMD EPYC, Intel Xeon).", "r²SCAN response to a field in VASP, with no result: 5,989 s on 16 vCPUs (AMD EPYC)."]}